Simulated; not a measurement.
{"formula": "Co2CrAl", "space_group": "P4/mmm", "property": "relaxed structure and formation energy", "method": {"name": "r²SCAN", "program": "dft", "known_error": "On magnetic metals in our tests, it missed measured formation enthalpies by 0.08 eV per atom and volumes by 2% on average. Its competing phases and elements may have used any of our builds. Put on one zero, their energies agreed within 0.13 meV per atom in nine of ten, but about one magnetic run in fifty ended in another state."}, "notes": ["A learned potential took the relaxation's first steps, and DFT finished it. No distortion of lower symmetry was looked for, except any that an order of spins or orbitals brings, so the crystal may be unstable against one.", "The hull is built from a list of measured and predicted phases of these elements, in the same method. Most of those were relaxed by a learned potential and then loosely by DFT, which in a few left the potential's cell as it was.", "In our tests the cohesive energies of 22 transition metals missed by 0.4 eV per atom on average, and a compound carries its elements' errors in proportion.", "The states at the Fermi level are averaged over about 0.1 eV.", "r²SCAN puts the magnetic metals Cr, Fe and Co too low in energy beside many of their compounds, so one that has been made can seem unstable, most of all where that element is among its competing phases. In our tests, the formation energies of CoSb, Co₂P, Zr₂Co, HfCo₂, FeGe, FeSi and Cr₃Si lay about 0.1 to 0.2 eV per atom above measured ones, but those of Pt's alloys with Cr or Fe (CrPt₃, FePt, FePt₃ and Fe₃Pt) lay about as far below.", "r²SCAN can give a metal moments that are too large, or that the real one lacks, and can choose the wrong order."], "caution": "Some of these results are doubtful; see the notes after them.", "structure": {"cell": {"a": 2.837, "c": 5.672}, "sites": [["Co", "2g", 0, 0, 0.241], ["Cr", "1c", 0.5, 0.5, 0], ["Al", "1d", 0.5, 0.5, 0.5]], "relaxed_in": "r²SCAN", "before_relaxation": {"source": "a calculated one from the Alexandria database", "space_group": "P4/mmm", "cell": {"a": 2.623, "c": 6.578}, "sites": [["Co", "2g", 0, 0, 0.2463], ["Cr", "1c", 0.5, 0.5, 0], ["Al", "1d", 0.5, 0.5, 0.5]]}}, "values": {"formation_energy_eV_per_atom": -0.173, "energy_above_hull_meV_per_atom": 96, "cohesive_energy_eV_per_atom": 4.31, "band_gap_eV": 0.0, "states_at_fermi_level_per_eV_per_atom": 0.59, "unenhanced_sommerfeld_coefficient_mJ_per_K2_per_mol_of_atoms": 1.38, "density_g_per_cm3": 7.16, "volume_Å3_per_atom": 11.41, "magnetic_order": "ferromagnetic", "kind_of_order_is_decided_in_this_method": true, "net_moment_μB_per_formula_unit": 3.19, "dimensions_of_bonding": 3, "is_polar": false, "nearest_neighbours_Å": {"Co–Cr": 2.43, "Co–Al": 2.49}, "neighbours": {"Co": "4 Cr at 2.43 Å, 4 Al at 2.49 Å and 5 Co (1 at 2.73 and 4 at 2.84 Å)", "Cr": "8 Co at 2.43 Å, 2 Al at 2.84 Å and 4 Cr at 2.84 Å", "Al": "8 Co at 2.49 Å, 2 Cr at 2.84 Å and 4 Al at 2.84 Å"}, "lowest_mixture_of_other_formulas": [{"formula": "CoAl", "space_group": "Pm-3m", "share_of_atoms": 0.5, "formation_energy_eV_per_atom": -0.537, "structure_is_from": "the Materials Project"}, {"formula": "Co", "share_of_atoms": 0.25}, {"formula": "Cr", "share_of_atoms": 0.25}], "energy_above_that_mixture_meV_per_atom": 96}, "measured": ["Measured on Co2CrAl (L2_1, Fm-3m): band gap 0 eV (metallic, no gap).", "Measured on Co2CrAl (Fm-3m): saturation moment per atom 0.388 μB (ground state).", "Measured on Co2CrAl (Fm-3m): saturation moment per atom 0.388 μB (at 4.2 or 5 K)."], "notes_on_the_results": {"notes": ["The crystal's relaxation moved far from the starting structure.", "The formation energy is relative to ferromagnetic fcc Co (lower in r²SCAN than its usual form), antiferromagnetic bcc Cr and fcc Al.", "Another structure of this formula, one from the Materials Project in space group Fm-3m, lies 22 meV per atom below the crystal. That structure has a formation energy of −0.195 eV per atom and 11.4 Å³ per atom, and is listed with 4 atoms in its primitive cell. On its own mesh of k-points, that structure's gap is zero in r²SCAN. The Materials Project or the COD lists a sample in that space group."]}, "run_times": {"relaxation_and_ground_state": ["The learned potential PET-OMat, first guess at the structure, which DFT may not use (4 atoms): 13 s on 4 vCPUs (Intel Xeon).", "r²SCAN single point, 38 runs: from 7 s (4 atoms, 968 k-points, light settings) to 46 s (8 atoms, 972 k-points, spin-polarised) on 4 vCPUs (Intel Xeon), summing to 12 min.", "r²SCAN single point, 7 runs (spin-polarised): from 8 s (8 atoms, 486 k-points, light settings) to 38 s (16 atoms, 490 k-points) on 16 vCPUs, summing to 2.1 min.", "r²SCAN relaxation, 3 runs (4 atoms, spin-polarised): from 18 s (810 k-points, 5 steps) to 28 s (726 k-points, 8 steps) on 4 vCPUs (Intel Xeon), summing to 73 s.", "r²SCAN relaxation, 9 runs (spin-polarised): from 10 s (4 atoms, 4,536 k-points, 6 steps) to 75 s (16 atoms, 210 k-points, 7 steps) on 16 vCPUs, summing to 4.1 min.", "r²SCAN relaxation (8 atoms, 392 k-points, spin-polarised, 9 steps): 56 s on 16 vCPUs (Intel Xeon).", "r²SCAN single point with band energies (4 atoms, 4,624 k-points, bands at 369 k-points, spin-polarised): 14 s on 16 vCPUs (Intel Xeon).", "Together these used 2.8 vCPU-hours."]}}